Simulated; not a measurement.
{"fragment": "MoCl5", "formula": "MoCl5", "covered_by": "CO*, 12 in the cell, or 10.7 a nm²", "face": "Mo(110)", "about": "Part of a network of reactions for the thermal atomic layer deposition of Mo on itself. The slab was cut from the crystal at rev-vdW-DF2's lattice (a = 3.149 Å), and is 6.7 Å thick, with its lowest 50% of atoms held. In rev-vdW-DF2's tests of this slab with Cl, CO and an adatom, a finer k-mesh than the energies' moved an energy of adsorption by up to 0.03 eV (1.5%), a wider cell (where the site was the same) by 0.02 eV (0.8%), and more held layers by 0.02 eV (0.9%), where the percentages are of those energies' mean size. ", "method": "Plane-wave PAW DFT in our DFT code. rev-vdW-DF2 made the structures and vibrations, from starts that learned potentials proposed, and r²SCAN+rVV10, optB88-vdW and RPBE are single points on those structures. optB88-vdW is close kin to rev-vdW-DF2, so their agreement shows little. RPBE has no dispersion, so it binds large fragments too weakly, to the slab and to each other. A star marks what is adsorbed. Energies are electronic, with no zero-point energy unless they say so. PET-MAD ran with D3 dispersion. The slab is Mo64, with its lowest 32 atoms held, in a cell of 1.12 nm² by 27.5 Å, with a dipole correction. Its k-mesh is 2×2 shifted for structures and 3×3 for energies, which are extrapolated from a Gaussian smearing of 0.2 eV. Each energy had a search for lower electronic states. rev-vdW-DF2's also tested for a magnet, and the other methods have spin only where it found one. In a bond or a structure the slab's atoms are marked (s) and the layer's (l), and z is from the slab's highest atom under the layer alone. Atoms count as bonded within 1.22 times the sum of their covalent radii plus 0.1 Å, and hollows of different stacking aren't told apart. Wavenumbers are with the slab held still, so by the reduced mass the stretch of a bond to one of its atoms is too low, by up to about half where that atom is much the lighter. The layer is held still too, so the stretch of a heavy atom's bond to one of its light atoms can be several times too low. The layer's copies are spectators, and whatever the equation names is added to them. Every structure has that same count, which stay whole on the slab but are arranged anew, and its energy is taken against the layer alone, as its own search arranged it, which needn't be the lowest way. What is added can squeeze the spectators into the rest of a small cell, which can cost more than on a wide face at this coverage. Only a metal atom that is added, bare or in a complex, may bond to spectators, and not if one of its ligands is their like. Any other bond to one counts as another species, and so as another step. Whether such a layer would form, or last at a process's temperature, isn't tested here.", "the_layer_alone_in_rev-vdW-DF2": {"copies_by_their_bonds": {"C to 1 Mo": 8, "C to 3 Mo": 4}}, "known_errors": ["Against 9 binding energies of H, O and small molecules on Ru, Rh and Ir, derived from measurements, the mean absolute error was 0.33 eV (29% of the mean size) in rev-vdW-DF2, 0.49 (43%) in r²SCAN+rVV10, 0.33 (29%) in optB88-vdW and 0.29 (25%) in RPBE. In rev-vdW-DF2, all of them were too strong. RPBE's error is mostly that of NH₃ and two alkanes, which it binds too weakly or not at all. In rev-vdW-DF2, 7 differences between them of over 0.2 eV (0.61 on average) were 25% off, and 100% had the right sign. So rev-vdW-DF2 missed our pass mark (0.2 eV and 25%, with differences under 50% off and 85% right in sign). Trends between faces are barely tested. No measured case had a halogen, a precursor or a large ligand, or was on Mo or a compound.", "In all 26 whole reactions that were checked against tabulated enthalpies (of metal halides, carbonyls and RuO₄), all four methods put the way from the gaseous precursor to the film too far uphill, by a mean 1.6 to 1.9 eV a molecule (47% to 57% of the mean size). Their spread doesn't show this error, and how it's shared among the steps is unknown.", "That check is of clean faces. Among spectators only two values were checked, water's binding among O on Ru and CO's barrier to burning among O on Rh (with 0.44 of a layer, against the measured 0.5), and the mean absolute error was 0.18 eV (20% of the mean size) in rev-vdW-DF2, 0.33 (37%) in r²SCAN+rVV10, 0.18 (21%) in optB88-vdW and 0.27 (30%) in RPBE. These are too few for a pass.", "A lower arrangement may exist. A fragment that is no step's reactant has seldom had such a start.", "Of 161 random states and tops on covered faces, a search twice as long from another seed found one lower by over 0.1 eV for 29 (18%), by 1.12 eV at most, and only a higher one for 25. It found one for 1 of the 2 that had none.", "In 14 random cases with no spin in the narrower cells, VASP's r²SCAN+rVV10 gave the saddles' heights over their two ends within 0.008 eV of this program's on average (1.0% of their mean size), and 0.04 eV at worst."], "search": "The learned potential PET-MAD relaxed 56 starts, and then 48 changes to the lowest. The starts brought the free molecule down onto the layer or into a hole in it, or took its poses from the clean face, so a lower form may lie behind a barrier. Some were set aside, as it broke up (8 starts); two spectators came within bonding distance (1 start). Another learned potential relaxed the lowest again. DFT relaxed 4 of the proposed structures.", "reaction": "MoCl5(g) → MoCl5*", "its_energy_eV": {"covered": {"rev-vdW-DF2": -0.39, "r²SCAN+rVV10": -0.37, "optB88-vdW": -0.54, "RPBE": 0.14, "range": "0.68 eV, 189% of their mean size (0.17 eV without RPBE)", "signs": "differ, but only by RPBE's"}, "clean": {"rev-vdW-DF2": -6.33, "r²SCAN+rVV10": -6.95, "optB88-vdW": -6.17, "RPBE": -4.09}}, "in_rev-vdW-DF2": {"bonded": "it lies clear of the slab", "bonded_on_the_clean_face": "Mo to 4 Mo; Cl to 3 Mo (×4)", "bonds_to_the_slab_Å": "none, and the nearest contact is 5.59 Å", "own_bonds_Å": {"Mo1–Cl2": 2.23, "Mo1–Cl3": 2.31, "Mo1–Cl4": 2.23, "Mo1–Cl5": 2.3, "Mo1–Cl6": 2.24}, "bader_charge_e": 0.16, "bader_charges_e": {"Mo1": 1.95, "Cl2": -0.33, "Cl3": -0.4, "Cl4": -0.33, "Cl5": -0.39, "Cl6": -0.36}, "work_function_eV": {"the_layer_alone": 6.63, "with_it": 6.12}, "moment_of_the_cell_μB": 0.86, "wavenumbers_cm-1": "12 15 16 19 29 30 73 74 141 142 175 177 179 315 377 381 426 429", "to_the_nearest_spectators_Å": ["Cl4–O(l) 3.24", "Cl2–O(l) 3.26", "Cl2–O(l) 3.36"], "structure_Å": "Mo1 0.00 0.00 6.54; Cl2 0.85 1.77 5.48; Cl3 -1.83 1.26 7.17; Cl4 -1.35 -1.42 5.48; Cl5 1.82 -1.26 5.91; Cl6 0.50 -0.35 8.69; O(l) -1.16 -3.08 2.70; O(l) 2.51 2.11 2.70; O(l) -0.12 3.96 3.12"}, "notes": ["MoCl5* is bound differently on the clean face (Mo to 4 Mo; Cl to 3 Mo (×4)), so the two faces' values are of unlike states."], "doubts": ["Some of these results are doubtful; see the notes after them."], "notes_on_the_results": {"doubts": ["In rev-vdW-DF2 3 of 4 starts of MoCl5* didn't stay as they were. The lowest of those became MoCl3* + 2 Cl*, 2.40 eV below the given state, which may be short-lived.", "On PET-MAD 8 of 56 starts of MoCl5* broke up, so it may split where it reaches the slab, as most of those starts put it in a ready hole in the layer. Its state is only the lowest that stayed whole.", "In rev-vdW-DF2 2 of 4 starts of MoCl5* on the clean face didn't stay as they were. The lowest of those became MoCl* + 4 Cl*, 1.61 eV below the given state, which may be short-lived.", "On PET-MAD 62 of 64 starts of MoCl5* on the clean face broke up, so it may split as it lands. Its state is only the lowest that stayed whole."]}, "run_times": ["a search for a fragment's layers with the learned potential PET-MAD (104 atoms): 2,762 s on 16 vCPUs (AMD EPYC).", "anneals by molecular dynamics, and relaxations with a learned potential, and not DFT (88 atoms): 91 s on one shared H100.", "relaxations with a learned potential, and not DFT, 2 runs (88 to 94 atoms): 1 to 2 s each on one shared H100.", "rev-vdW-DF2 relaxation of a slab in our DFT code, 8 runs (88 to 94 atoms): 81 to 1,676 s each on 16 vCPUs (AMD EPYC, Intel Xeon).", "rev-vdW-DF2 single point on a slab in our DFT code, with a search for lower electronic states, 4 runs (88 to 94 atoms): 29 to 541 s each on 16 vCPUs (AMD EPYC, Intel Xeon).", "a search for a fragment's poses with the learned potential PET-MAD (70 atoms): 334 s on 16 vCPUs (AMD EPYC).", "a search for a fragment's poses among spectators with the learned potential PET-MAD (94 atoms): 411 s on 16 vCPUs (AMD EPYC).", "r²SCAN+rVV10 single point on a slab in our DFT code, with a search for lower electronic states, 2 runs (88 to 94 atoms): 245 to 1,715 s each on 16 vCPUs (Intel Xeon).", "optB88-vdW single point on a slab in our DFT code, with a search for lower electronic states, 2 runs (88 to 94 atoms): 154 to 483 s each on 16 vCPUs (Intel Xeon).", "RPBE single point on a slab in our DFT code, with a search for lower electronic states, 2 runs (88 to 94 atoms): 43 to 341 s each on 16 vCPUs (AMD EPYC).", "rev-vdW-DF2 force constants of an adsorbate by finite differences in our DFT code (94 atoms): 1,108 s on 16 vCPUs (AMD EPYC)."]}